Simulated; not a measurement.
{"subject": "Segregation of Mg in place of Cu to the (112)[1-10] symmetric tilt boundary of CuAl2 (θ phase)", "series": ["Guests in place of Cu at the (112)[1-10] symmetric tilt boundary of CuAl2 (θ phase), in which the guest changes", "Mg in place of Cu at the grain boundaries of CuAl2 (θ phase), in which the boundary changes"], "method": "Plane-wave PAW r²SCAN, at a cutoff of 450 eV, with no spin–orbit coupling, zero-point energy or entropy. The periodic cell has 138 sites and one guest for every 0.83 nm² of the boundary, 9.8 Å from its images. Its size is fixed, and its second boundary, whose atoms are held, is 12.1 Å away. The learned potential PET-MAD proposed forms at the boundary from 61 starts. r²SCAN relaxed 7 of those forms, mostly the likeliest to be lowest. The perfect crystal, in a cell of 96 sites, was searched likewise. Throughout, the perfect crystal included, the guest replaces one Cu atom. It may prefer another sort of site, which isn't compared here. A guest beside a vacancy wasn't tried, and a large one may lie lower there. Relaxations ran to 0.015 eV/Å, looser than the program's default, on 6 k-points with a Gaussian smearing of 0.25 eV. Each energy is a single point on 31 k-points, at a smearing of 0.15 eV, with a search for lower electronic states, extrapolated to no smearing. In those the program solves a few k-points and interpolates to the rest, which isn't its default, and the search's trials take a coarser mesh. The other cells' meshes are about as dense. The other methods are such single points on r²SCAN's lowest structures, scaled to their own volume of CuAl2: PBEsol (360 eV, lengths × 1.0011) and RPBE (360 eV, lengths × 1.0199). Neighbours are an element's atoms up to 1.25 times as far as its nearest. A Bader charge is left out where the program warned that the basins are ill-defined. A segregation energy is a form's energy less that of the guest's lowest form in the perfect crystal, so a negative one means that the boundary binds it. Whether the guest would dissolve or precipitate isn't tested.", "known_errors": "In our tests on 6 cases in conducting compounds, twice the area moved the lowest segregation energy by 0.03 eV on average (3% of the mean size, and at most 0.05 eV), and the change in the work of separation by 0.02 eV on average (2% of the mean size, and at most 0.03 eV). Harder searches on other potentials found a form over 0.05 eV lower, in the bulk or at the boundary, in 1 of 20 random cases, and on the faces in 1 of 20. The wider cells were of NiAl, RuAl and TiN, the searches were in those, ZrN and TaN, and neither had a silicide or an antisite.", "lab_check": "Too few measurements could be compared to pass or fail our segregation energies in conducting compounds. Against the only one, a loosely measured free energy in NiAl, r²SCAN bound the guest too strongly, by 438% of the measured size.", "clean_boundary": {"method": "r²SCAN", "crystal": "θ phase", "disorientation_deg": 59.03, "energy_J_m2": 0.232, "excess_volume_A": 0.06, "work_of_separation_J_m2": 2.27, "roomiest_hole_radius_A": 2.33, "roomiest_hole_radius_in_the_bulk_A": 1.85, "repeat_in_coincidence_cells": 2, "found_by": "A search of 14,672 trials on interatomic potentials, ranked by the learned PET-MAD, varied the grains' slide, the boundary's number of atoms and its repeat, at the crystal's composition. r²SCAN relaxed the lowest candidates, and this is the lowest of those that ended soundly, or the simplest that ties with it."}, "in_the_perfect_crystal": [{"form": "in place of Cu", "r²SCAN": {"site_without_the_guest": {"neighbours": "2 Cu at a mean 2.40 Å and 8 Al at a mean 2.56 Å", "Voronoi_volume_A3": 12.1}, "guest_to_neighbours_A": {"Cu": [2.4, 2.4], "Al": [2.71, 2.71, 2.71, 2.71, 2.71, 2.71, 2.71, 2.71]}, "guest_Voronoi_volume_A3": 14.0, "largest_move_of_the_host_A": 0.16, "guest_Bader_charge_e": 1.51}}], "at_the_boundary": [{"form": "in place of Cu, on the plane", "such_places_per_nm2": 1.21, "r²SCAN": {"site_without_the_guest": {"neighbours": "7 Al at a mean 2.59 Å and 2 Cu at a mean 2.60 Å", "Voronoi_volume_A3": 13.8}, "guest_off_that_site_A": 0.41, "guest_to_neighbours_A": {"Cu": [2.49, 2.84], "Al": [2.62, 2.74, 2.79, 2.8, 2.84, 2.86, 2.92, 2.93, 2.93]}, "guest_Voronoi_volume_A3": 15.8, "largest_move_of_the_host_A": 0.44, "segregation_energy_eV": -1.01}}, {"form": "in place of Cu, on the plane (the roomiest site)", "such_places_per_nm2": 1.21, "r²SCAN": {"site_without_the_guest": {"neighbours": "9 Al at a mean 2.68 Å and 2 Cu at a mean 2.70 Å", "Voronoi_volume_A3": 13.9}, "guest_to_neighbours_A": {"Cu": [2.49, 2.76], "Al": [2.61, 2.73, 2.78, 2.79, 2.87, 2.87, 2.9, 2.9, 2.97]}, "guest_Voronoi_volume_A3": 15.8, "largest_move_of_the_host_A": 0.29, "segregation_energy_eV": -0.89}}, {"form": "in place of Cu, 0.2 Å from the plane", "such_places_per_nm2": 1.21, "r²SCAN": {"site_without_the_guest": {"neighbours": "7 Al at a mean 2.52 Å and 3 Cu at a mean 2.75 Å", "Voronoi_volume_A3": 13.1}, "guest_off_that_site_A": 0.37, "guest_to_neighbours_A": {"Cu": [2.5, 2.63], "Al": [2.51, 2.67, 2.69, 2.79, 2.79, 2.84, 2.9]}, "guest_Voronoi_volume_A3": 15.7, "largest_move_of_the_host_A": 0.58, "segregation_energy_eV": -0.45}}, {"form": "in place of Cu, 1.9 Å from the plane", "such_places_per_nm2": 1.21, "r²SCAN": {"site_without_the_guest": {"neighbours": "8 Al at a mean 2.58 Å and 2 Cu at a mean 2.70 Å", "Voronoi_volume_A3": 13.3}, "guest_to_neighbours_A": {"Cu": [2.64, 2.83], "Al": [2.67, 2.7, 2.72, 2.72, 2.81, 2.83, 2.83, 2.85, 3.02]}, "guest_Voronoi_volume_A3": 16.1, "largest_move_of_the_host_A": 0.44, "guest_Bader_charge_e": 1.51, "segregation_energy_eV": -0.41}}, {"form": "in place of Cu, 1.5 Å from the plane", "such_places_per_nm2": 1.21, "r²SCAN": {"site_without_the_guest": {"neighbours": "8 Al at a mean 2.59 Å and 2 Cu at a mean 2.62 Å", "Voronoi_volume_A3": 13.1}, "guest_to_neighbours_A": {"Cu": [2.58, 2.63], "Al": [2.61, 2.64, 2.7, 2.77, 2.78, 2.78, 2.83, 2.87, 3.09]}, "guest_Voronoi_volume_A3": 15.1, "largest_move_of_the_host_A": 0.29, "segregation_energy_eV": -0.3}}, {"form": "in place of Cu, 1.9 Å from the plane", "such_places_per_nm2": 1.21, "r²SCAN": {"site_without_the_guest": {"neighbours": "9 Al at a mean 2.63 Å and 2 Cu at a mean 2.62 Å", "Voronoi_volume_A3": 13.0}, "guest_to_neighbours_A": {"Cu": [2.57, 2.72], "Al": [2.67, 2.69, 2.7, 2.71, 2.74, 2.77, 2.81, 2.83, 3.02]}, "guest_Voronoi_volume_A3": 15.3, "largest_move_of_the_host_A": 0.4, "guest_Bader_charge_e": 1.52, "segregation_energy_eV": -0.28}}, {"form": "in place of Cu, 1.6 Å from the plane (the tightest site)", "such_places_per_nm2": 1.21, "r²SCAN": {"site_without_the_guest": {"neighbours": "8 Al at a mean 2.55 Å and 2 Cu at a mean 2.48 Å", "Voronoi_volume_A3": 12.3}, "guest_to_neighbours_A": {"Cu": [2.56, 2.77, 2.96], "Al": [2.6, 2.73, 2.73, 2.75, 2.82, 2.84, 2.9, 2.94]}, "guest_Voronoi_volume_A3": 16.1, "largest_move_of_the_host_A": 0.87, "segregation_energy_eV": 0.03}}], "lowest_form": {"segregation_energy_eV": {"r²SCAN": -1.01, "PBEsol": -0.94, "RPBE": -0.85}, "agreement": "The methods agree on the sign. In r²SCAN, PBEsol and RPBE the boundary binds the guest. They span 0.16 eV, or 16% of the largest."}, "cohesion": {"method": "The cell is parted at the weakest cut that was found for the clean boundary (others may be as weak) by 13 Å of vacuum, with a dipole correction, and relaxed. The change in the work of separation is the guest's energy on the faces less that in its lowest form at the boundary (Rice and Wang's measure), so a positive one strengthens it and a negative one embrittles it. This is ideal brittle parting, with no plasticity, and it matters only as far as the guest gathers there. r²SCAN relaxed 6 of the potential's forms on the faces.", "lab_check": "Too few measurements could be compared to pass or fail our changes to cohesion in conducting compounds. r²SCAN had the right sign for 0 of 2 guests that mechanical tests find to strengthen NiAl's boundaries, or for 2 of 2 with the guest left where the cut finds it. No other compound was checked.", "doubts": ["Some of these results are doubtful; see the notes after them."], "with_the_guest_in_its_lowest_form_on_or_just_under_either_face": {"form": "0.9 Å beyond the outermost plane of a face that ends in Al, with one Cu site left empty 1.6 Å away", "r²SCAN": {"site_without_the_guest": {"neighbours": "5 Al at a mean 2.45 Å and 2 Cu at a mean 2.58 Å"}, "guest_off_that_site_A": 1.57, "guest_to_neighbours_A": {"Al": [2.68, 2.78, 2.9, 2.91], "Cu": [3.49, 3.5]}, "largest_move_of_the_host_A": 0.73, "guest_Bader_charge_e": 1.21, "change_in_work_function_eV": -0.25, "segregation_energy_eV": -1.58}, "at_this_coverage": {"r²SCAN": {"J_m2": -0.11, "percent_of_the_clean_work": -4.9}}}, "with_the_guest_left_where_that_cut_finds_it": {"form": "in place of Cu, in the outermost plane of a face that ends in Al", "r²SCAN": {"site_without_the_guest": {"neighbours": "6 Al at a mean 2.53 Å and 2 Cu at a mean 2.64 Å"}, "guest_off_that_site_A": 0.71, "guest_to_neighbours_A": {"Cu": [2.7, 2.8], "Al": [2.77, 2.82, 2.99, 3.0, 3.02, 3.21]}, "largest_move_of_the_host_A": 1.61, "change_in_work_function_eV": -0.1, "segregation_energy_eV": -1.52}, "change_in_work_of_separation_eV_per_guest": {"r²SCAN": -0.51, "PBEsol": -0.61, "RPBE": -0.37}, "at_this_coverage": {"r²SCAN": {"J_m2": -0.1, "percent_of_the_clean_work": -4.3}}, "agreement": "The methods agree on the sign. In r²SCAN, PBEsol and RPBE it lowers the work of this parting, which isn't the easiest. They span 0.24 eV, or 39% of the largest."}, "notes_on_the_results": {"doubts": ["So its faces are metastable, and the value of a guest that disturbs them is unsure by up to about 0.7 eV."]}}, "structure": {"about": "The lowest form at the boundary, relaxed in r²SCAN, in Å, from the guest outwards. The boundary is normal to z.", "cell": [[8.487, 4.875, 0.0], [0.0, 9.75, 0.0], [0.0, 0.0, 24.134]], "atoms": "Mg 0.00 0.00 0.00; Cu -0.66 -1.63 1.76; Al 0.83 0.89 -2.32; Al -0.71 -2.59 -0.54; Al -1.54 0.84 2.17; Al 2.79 -0.21 -0.18; Al 1.61 2.09 1.04; Cu 1.51 -1.62 -1.78; Al -0.53 2.70 -0.77; Al -2.00 0.70 -2.00; Al 1.52 -0.36 2.48; Al -2.77 -0.88 0.35; Cu -2.65 1.79 0.25; Al 1.58 -2.73 0.92; Cu -0.66 3.16 1.65; Cu -2.63 -1.78 -1.91; Al -0.51 -1.77 -3.35; Cu -0.59 -0.47 3.93; Cu 1.60 3.21 -1.90; Cu 3.74 -1.61 1.58; Al 0.20 2.04 3.88; Cu 1.61 -0.53 -4.10; Al 3.78 2.09 -1.04; Al -2.76 -1.69 3.18; Cu -2.70 3.14 -1.94; Al 3.70 -0.35 -2.73; Al -1.34 -3.99 1.93; Al 0.87 -4.07 -2.16; Al -0.53 3.11 -3.50; Al 0.18 -2.85 3.89; Cu -2.64 -0.54 -4.04; Al -0.52 0.74 -4.78; Cu 0.27 4.92 0.11; Al -1.98 -4.23 -2.10; Al 2.86 2.02 3.82; Cu 3.68 3.26 1.62; Al 2.43 1.98 -4.16; Al -2.73 3.19 3.15; Cu 3.64 -0.45 3.79; Al 2.70 4.60 -0.19; Al 1.47 4.56 2.44; Al -2.77 0.85 4.58; Al 1.53 -0.52 5.29; Al 2.84 -2.83 3.82; Al 2.38 -2.90 -4.08; Al -3.45 1.92 -4.07; Cu -0.62 4.41 3.86; Al -4.07 -3.95 1.84; Cu -0.62 0.77 5.97; Al -3.41 -2.94 -4.08; Al -2.68 -5.48 0.25; Cu 1.61 4.37 -4.10; Al -0.52 -4.09 -4.73; Al -1.40 -1.68 5.97; Al 3.72 4.46 -2.72; Cu 1.60 0.68 -6.21; Al 0.83 -1.75 -6.17; Al -2.74 -4.05 4.52; Al -1.87 -1.77 -6.15; Al 3.71 -0.59 -5.53; Cu -2.65 0.65 -6.14; Cu 3.59 4.44 3.83; Al -1.39 3.20 5.95; Cu 3.63 0.75 5.89; Al 0.84 3.13 -6.19; Al 1.49 4.36 5.27; Al 1.51 2.02 6.57; Al -1.88 3.10 -6.16; Cu -0.62 -4.11 5.96; Cu -2.67 -5.43 -4.10; Al 4.19 5.73 1.81; Al 1.51 -2.86 6.58; Al -4.10 -1.69 5.91; Al -0.52 0.57 -7.59; Al -2.74 0.69 7.37; Cu -2.64 -4.21 -6.15; Al 3.68 6.89 -1.21; Al 3.72 4.29 -5.51; Al 3.71 1.95 -6.83; Al 0.17 -0.48 8.04; Cu -0.61 1.99 8.03; Cu 1.60 5.57 -6.17; Al 2.84 -0.54 7.98; Cu -0.61 -2.91 8.05; Al 2.38 -0.58 -8.27; Cu 1.58 1.89 -8.30; Al -0.52 -4.29 -7.57; Cu -2.64 1.85 -8.23; Al -2.74 -4.19 7.34; Cu 1.62 -2.98 -8.24; Cu 3.61 5.62 5.91; Al -3.45 -0.62 -8.21; Cu 3.62 1.95 7.99; Cu -2.65 -3.01 -8.21; Al -0.53 -1.78 -8.96; Al 0.16 4.40 8.04; Al -2.75 -1.67 8.66; Al 2.82 4.32 7.97; Al -0.55 3.14 -8.95; Al 2.38 4.27 -8.26; Al -2.74 3.23 8.66; Al 1.51 1.78 9.35; Al -4.10 -6.56 5.91; Al 1.52 -2.98 9.37; Al -1.33 0.77 10.05; Al 0.81 0.52 -10.24; Cu -0.60 -1.64 10.15; Al 3.73 6.81 -6.82; Al -1.93 0.49 -10.18; Al -3.44 -5.50 -8.22; Al 3.70 1.82 -9.63; Cu -0.59 3.20 10.15; Al -4.15 0.59 9.89; Cu 1.57 -1.82 -10.47; Cu -2.64 -1.85 -10.38; Al -1.27 -4.07 10.14; Cu 3.69 -1.78 10.21; Cu 1.46 3.09 -10.49; Al 0.95 -4.26 -10.18; Cu 3.62 6.82 7.99; Cu -2.63 3.03 -10.39; Al 1.48 -0.67 11.06; Al -2.03 -4.29 -10.20; Cu 3.69 3.06 10.25; Al -4.12 -4.25 9.89; Al 3.66 -0.60 -10.98; Al 1.57 4.32 10.78; Al -2.64 -1.11 11.42; Al -0.61 2.06 -11.80; Al -0.50 -2.56 -11.73; Al 2.39 1.70 11.88; Al 3.74 6.60 -9.64; Al 3.63 4.19 -11.17; Cu -3.38 1.36 12.03; Al 2.59 -3.18 11.90; Cu -0.47 4.50 -11.82; Cu -3.67 -3.42 -12.01; Al -2.73 -5.93 11.42"}, "run_times": ["relaxations with the learned potential PET-MAD, which propose the guest's sites, 3 runs (96 to 138 atoms): 130 to 466 s each on 16 vCPUs (AMD EPYC).", "r²SCAN relaxation, 24 runs (96 to 138 atoms): 82 to 2,438 s each on 8 vCPUs (AMD EPYC, AMD EPYC 9755, Intel Xeon).", "r²SCAN single point, with a search for lower electronic states, in the DFT code, 2 runs (96 atoms): 375 to 380 s each on 8 vCPUs (AMD EPYC).", "PBEsol stresses of the perfect crystal, for its lattice, in the DFT code (6 atoms): 51 s on 16 vCPUs (AMD EPYC).", "PBEsol single point, with a search for lower electronic states, in the DFT code, 2 runs (96 atoms): 146 to 158 s each on 8 vCPUs (AMD EPYC).", "RPBE stresses of the perfect crystal, for its lattice, in the DFT code (6 atoms): 49 s on 16 vCPUs (AMD EPYC).", "RPBE single point, with a search for lower electronic states, in the DFT code, 2 runs (96 atoms): 138 to 187 s each on 8 vCPUs (AMD EPYC).", "r²SCAN single point, with a search for lower electronic states, in the DFT code, 3 runs (138 atoms): 32 to 57 s each on one H100.", "r²SCAN single point, with a search for lower electronic states, in the DFT code, 7 runs (138 atoms): 350 to 875 s each on 16 vCPUs (AMD EPYC, Intel Xeon).", "PBEsol single point, with a search for lower electronic states, in the DFT code (138 atoms): 140 s on 16 vCPUs (AMD EPYC).", "PBEsol single point, with a search for lower electronic states, in the DFT code, 3 runs (138 atoms): 16 to 26 s each on one H100.", "RPBE single point, with a search for lower electronic states, in the DFT code (138 atoms): 213 s on 16 vCPUs (AMD EPYC).", "RPBE single point, with a search for lower electronic states, in the DFT code (138 atoms): 16 s on one H200.", "r²SCAN single point, with a search for lower electronic states, in the DFT code (138 atoms): 51 s on one H200.", "PBEsol single point, with a search for lower electronic states, in the DFT code (138 atoms): 28 s on one H200.", "RPBE single point, with a search for lower electronic states, in the DFT code, 3 runs (138 atoms): 22 to 25 s each on one H100."]}